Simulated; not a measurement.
{"formula": "C6H4BrClO", "space_group": "P2_1/c", "property": "Bader charges", "method": {"name": "r²SCAN+rVV10, with Bader's analysis of the density", "program": "our DFT code", "known_error": "In our tests on over 100 crystals, our DFT code's and VASP's mean charges of an element differed by 0.01 e in the median, and by about 0.3 e at most, in perchlorates, where our DFT code's match a calculation with all the electrons."}, "notes": ["Sites are numbered by element in the order of the structure's list, and are given only where an element's atoms differ by 0.05 e or more.", "A Bader charge is not an oxidation state: in a salt it's usually smaller, and in an alloy it also counts how the atoms share the space.", "Our own script averages the atoms' charges, and gives any maximum of the density on a bond between two like atoms of a non-metal or metalloid to those atoms.", "The remaining notes are on the crystal's structure and ground state.", "In a crystal of molecules, the gap in r²SCAN+rVV10 was typically 35 to 45% narrower than by G₀W₀ in our tests."], "structure": {"cell": {"a": 11.375, "b": 3.997, "c": 15.197, "beta": 108.66}, "sites": [["C", "4e", 0.1363, 0.105, 0.1339], ["C", "4e", 0.1617, 0.5149, 0.7239], ["C", "4e", 0.2215, 0.0504, 0.0873], ["C", "4e", 0.2706, 0.6882, 0.7678], ["C", "4e", 0.3313, 0.6234, 0.6302], ["C", "4e", 0.3545, 0.7419, 0.7203], ["H", "4e", 0.0208, 0.2163, 0.2454], ["H", "4e", 0.0511, 0.24, 0.1002], ["H", "4e", 0.2895, 0.722, 0.3383], ["H", "4e", 0.4394, 0.6223, 0.2534], ["O", "4e", 0.0791, 0.0304, 0.2719], ["Br", "4e", 0.1829, 0.2169, 0.965], ["Cl", "4e", 0.4399, 0.6946, 0.5748]], "relaxed_in": "r²SCAN+rVV10", "starting_structure": "a measured one from the Crystallography Open Database"}, "values": {"mean_charges_e": {"C": 0.09, "H": 0.23, "O": -1.22, "Br": -0.03, "Cl": -0.23}, "charges_of_unlike_sites_e": {"C1": 0.03, "C2": 0.48, "C3": -0.06, "C4": 0.01, "C5": 0.09, "C6": 0.02, "H1": 0.64, "H2": 0.09, "H3": 0.1, "H4": 0.09}, "mean_basin_volumes_Å3": {"C": 10.3, "H": 5.3, "O": 15.2, "Br": 34.6, "Cl": 30.7}}, "ground_state": {"method": "r²SCAN+rVV10", "program": "our DFT code", "energy_above_hull_meV_per_atom": 246, "magnetic_order": "none"}, "run_times": {"this_property": ["Our DFT code, r²SCAN+rVV10 single point with Bader charges (52 atoms, 60 k-points): 31 s on 16 vCPUs (Intel Xeon)."]}}